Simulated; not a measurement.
{"formula": "SrCo4O8", "space_group": "C2/m", "property": "refractive index and optical absorption", "method": {"name": "r²SCAN+U by independent particles, moved to HSE06's gap, without excitons, local fields, phonons or spin–orbit coupling", "program": "dft", "known_error": "We have no test on magnets, and in our tests on 54 other crystals with direct gaps over 1.2 eV, it missed the refractive index measured below the gap by 3% on average."}, "notes": ["In a magnet one shift for all transitions is crude, and those within an ion's own shell, which colour many such crystals, are missing.", "The onsets share the error of HSE06's gap. In our tests on 44 magnetic insulators of 3d metals, HSE06 missed the measured gap, mostly an edge of absorption, by 0.7 eV on average, and was usually too wide.", "Coordinates of k are in the reciprocal axes of the conventional cell.", "The remaining notes are on the crystal's structure and ground state.", "In our tests on oxides, the gap in r²SCAN with a U missed measured ones by 0.5 eV on average, and was about as often too wide as too narrow.", "r²SCAN+U can choose the wrong magnetic order, or give one to a crystal that really has none.", "With a U, an order of the d orbitals can distort a crystal far more than it really does."], "values": {"refractive_index_at_long_wavelengths": 2.34, "electronic_permittivity": 5.47, "refractive_index_at_589_nm": 2.57, "refractive_index_at_589_nm_by_polarisation": {"nearly perpendicular to the ab plane": 2.17, "along b": 2.69, "at 4° from a": 2.8}, "birefringence_at_long_wavelengths": 0.434, "birefringence_at_589_nm": 0.632, "abbe_number": null, "onset_of_direct_absorption_at_1_per_μm_eV": 2.5, "onset_above_band_gap_eV": 0.02, "onset_of_direct_absorption_at_10_per_μm_eV": 2.89, "direct_absorption_at_589_nm_per_μm": 0, "efficiency_of_an_ideal_solar_cell_0.5_μm_thick_by_direct_absorption_percent": 12.4}, "structure": {"cell": {"a": 9.692, "b": 5.626, "c": 6.654, "beta": 117.9}, "sites": [["Sr", "2a", 0, 0, 0], ["Co", "2c", 0, 0, 0.5], ["Co", "2d", 0, 0.5, 0.5], ["Co", "4f", 0.25, 0.25, 0.5], ["O", "4i", 0.2214, 0, 0.662], ["O", "4i", 0.2776, 0, 0.3325], ["O", "8j", 0.0327, 0.25, 0.3344]], "relaxed_in": "r²SCAN+U (U = 2.3 eV on Co)", "starting_structure": "a calculated one, made by putting other elements into a structure from the Materials Project or the Crystallography Open Database and relaxing it with the learned potential PET-OMat"}, "ground_state": {"method": "r²SCAN+U", "program": "dft", "energy_above_hull_meV_per_atom": 29, "magnetic_order": "antiferromagnetic"}, "notes_on_the_results": {"notes": ["Every transition is moved up by 1.01 eV, which makes the least direct gap 2.50 eV, as in HSE06. The band gap in HSE06 is 2.47 eV, and without phonons nothing is absorbed between the two.", "The transition across r²SCAN+U's least direct gap, at the zone-boundary point k = (1, 0, 0), is weak: its Kane energy 2|p|²/m is 0.16 eV, as a mean over polarisations. The first transition at that point whose mean Kane energy is 1 eV or more lies 2.34 eV higher.", "Some polarisation reaches 1 per μm at 2.50 eV, and at 2.82 eV all of them do, a spread of 0.32 eV. The first polarisation lies at 13° from a and the last at 17° from c, 88° apart.", "Up to 9 eV, the mean ε₂, smoothed, has a peak of 7.1 at 5.5 eV.", "The mean index rises by 0.3363 from 656 to 486 nm, for an Abbe number of 4.7, which doesn't count, since the crystal absorbs at or near those wavelengths.", "Sunlight (AM1.5G) offers 6.5 mA/cm² above the band gap of 2.47 eV, of which a film 500 nm thick on a mirror, with no reflection at its front, absorbs 6.2. With only the radiative loss of a perfect absorber with that gap, a film's efficiency would be 12.4%.", "The remaining notes are on the crystal's structure and ground state.", "The crystal's relaxation began in space group R-3m with 13 atoms in the primitive cell, and didn't keep that symmetry."]}, "run_times": {"this_property": ["HSE06 single point with band energies (13 atoms, 48 k-points, bands at 5 k-points, spin-polarised): 63 s on 16 vCPUs (AMD EPYC).", "r²SCAN+U single point with independent-particle optics, 2 runs (13 atoms, 240 k-points, spin-polarised): 1.9 min (1 k-point for the optics, 42 empty bands) and 12 min (62 empty bands) on 16 vCPUs (AMD EPYC).", "Together these used 4.1 vCPU-hours."]}}